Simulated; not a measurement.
{"subject": "A step of wet etching: the Si–Si bond of Si(SiH₃)(OH)₂–SiH₃, attacked in water by HF, with 4 further water molecules", "context": "The cluster is a free molecule that stands for one site of silicon, with no lattice to hold it. The etchant is met in dilute HF. Clusters and etchants are crossed systematically, so this needn't be a workable etch, and one step's rate isn't a film's etch rate.", "cluster_smiles": "O[Si:1](O)([SiH3])[SiH3:2]", "etchant_smiles": "[FH:3]", "numbered_atoms": "1 is the centre, 2 leaves it, and 3 or an atom like it attacks. Protons on N, O, S and halogens are free to move, so the names are of the starting forms.", "total_charge": 0, "method": {"search": "A learned potential (OrbMol-v2), with a correction for the solvent that we fitted to DFT, searched at random for the complexes, intermediates and saddles, with protons passing directly or by way of the other molecules. It kept only paths on which the named etchant breaks the named bond, though a water may bind the centre too, and which leave the cluster's other bonds whole. So an attack by another of the molecules, on another bond or on a capping group may be faster. Most of that search ran on a quicker network that we taught to copy the potential, which then refined the lowest. All structures are closed shells, so no path by way of radicals, or of the solid's own electrons and holes, was searched.", "structures_and_vibrations": "B3LYP-D4 in PySCF, in a C-PCM continuum of water with SMD's radii (but at least 2 Å for metals), then converged the lowest candidates, followed each saddle downhill to both its ends by relaxations in short steps, and gave the vibrations, by differences of its forces. Its basis is def2-SVP on H to F, and def2-TZVP on heavier atoms without the main groups' f functions, with diffuse functions on N, chalcogens and halogens. Every structure, vibration and energy here is from DFT or beyond. ", "energies": "Final energies are single points by PySCF, in the def2-TZVPD basis with density fitting, in SMD's continuum of water at 25 °C, with SMD18's radii for Br and I and at least 2 Å for each metal. Elements past Kr have def2's scalar-relativistic core potentials, and there is no other relativity, no spin–orbit coupling and no counterpoise correction. The second continuum is C-PCM, with 1.2 times the van der Waals radii (1.32 Å for H, and at least 2.4 Å for metals) and no surface tensions. The values in a vacuum are on the same structures. There most ions with two or more negative charges don't bind their last electrons, which only the basis holds in. CCSD(T) is a composite estimate of its basis limit in a vacuum, with ωB97M-V's solvation energy added: Hartree–Fock in quadruple zeta, MP2's correlation extrapolated from triple and quadruple zeta (both by PySCF), and Psi4's DLPNO-CCSD(T) less its local MP2 in triple zeta, with its normal cut-offs, but for a tight one on pairs and looser ones on triples. The bases are jun-cc-pV(n+d)Z for H, B to F and Al to Cl, cc-pwCVnZ for the d block, and aug-cc-pwCVnZ less its highest diffuse shell for the heavier p block, with core potentials from Cu on. The d block's outer cores and the heavier p block's d shells are correlated, and other cores are frozen. On 14 small reactions of ours, the local approximation was 0.014 eV (0.6% of their mean size) from canonical CCSD(T) on average, and at most 0.04 eV (3%), and bound every complex a little too weakly.", "charges_and_bond_orders": "Charges, Wiberg's bond orders (both in intrinsic atomic orbitals) and frontier levels are ωB97M-V's in SMD. Atoms are numbered by their lines in that point's own structure, and angles are in degrees.", "free_energies": "A free energy adds to each method's energy the zero-point and thermal terms of a rigid rotor and harmonic oscillator, with Grimme's free-rotor entropy for soft modes, at 1 mol/L. Each state is the lowest arrangement that was found for it, with no symmetry number or entropy of conformers, so values are for one bond. Changes of conformer and of hydrogen bonds, the moves of protons away from an intermediate's centre or within the reactants' and products' complexes, and a metal's uptake of water are all taken to be fast.", "barriers_and_rates": "The barrier is the largest rise in free energy along the path, from the separate reactants, their complex, or any intermediate that is reached before that rise's top. B3LYP-D4, with estimated thermal terms, judges which minima off the path are so reached. But where such a minimum seemed deep enough to raise the barrier, and its way in lay within about 30 kJ/mol of that top, ωB97M-V at 25 °C settles it for all methods. Every method's barrier is along the path that is lowest by ωB97M-V, which needn't be its own lowest. Rates are Eyring's, with no tunnelling or recrossing. The continuum is that of pure water at 25 °C at every temperature, which is a rough stand-in for a hot or concentrated bath, and its own entropy is counted in the energy. Bringing molecules together costs a gas's entropy here, so a barrier from the separate reactants probably grows too fast with temperature, by roughly 15 kJ/mol in 100 K, and these rates give no reliable activation energy."}, "known_errors": "These calculations missed their check against measurements, in every method. On 31 measured rates of molecules in water, ωB97M-V's barriers are 13 kJ/mol (17%) off on average, which is over a hundredfold in rate. It orders 49 of 53 clearly different pairs of molecules' rates rightly, but its differences are about as far off as the measured ones are large. Against 19 etch rates of Si, Ge and their compounds, each taken as one site's barrier, it's 27 kJ/mol (30%) off, and orders only 16 of 21 clear pairs rightly, so it doesn't predict selectivities. Its 22 activation energies are 30 kJ/mol (51%) too low on average. No molecule tested an oxidation, fluoride's attack on Si, or any bond of Si or Ge but Si–O, and nothing tested HfO₂, ZrO₂, a low-k film or any III–V compound but AlN. For Si–Si and Si–H bonds, ωB97M-V's barriers are 4 kJ/mol (5%) off on average against five etch rates of silicon, in baths with no oxidant. In our own tests, three new searches in place of the one, with an earlier and less thorough way of following them up, moved 102 barriers by 4 kJ/mol (6%) on average, 13 of them by over 10, and by at most 26. Converging and vibrating the structures again in a triple-zeta basis on every atom moved 21 smaller cases' barriers by 1.2 kJ/mol (1.4%) on average, and by at most 4. The forces leave out the grid's response. Adding it, on a finer grid, moved 34 structures' free energies by 0.3 kJ/mol on average (0.4% of a typical barrier), and by at most 3.", "separate_reactants": {"about": "The zero of every level is the cluster alone at 1 mol/L, and the etchant together with its waters at 1 mol/L, each in the continuum.", "cluster": {"centre": "Si2", "centre's_charge": 1.08, "centre's_neighbours": [{"atoms": "Si2–Si5", "group": "SiH₃, which leaves", "length_ang": 2.353, "bond_order": 0.93, "charge": 0.33}, {"atoms": "Si2–O1", "group": "OH", "length_ang": 1.664, "bond_order": 0.75, "charge": -0.91, "hydrogen_bonds_accepted": 0, "angle_from_the_leaving_atom": 111}, {"atoms": "Si2–O3", "group": "OH", "length_ang": 1.664, "bond_order": 0.75, "charge": -0.91, "hydrogen_bonds_accepted": 0, "angle_from_the_leaving_atom": 104}, {"atoms": "Si2–Si4", "group": "SiH₃", "length_ang": 2.353, "bond_order": 0.93, "charge": 0.33, "angle_from_the_leaving_atom": 115}], "highest_filled_eV": -9.265, "lowest_empty_eV": 0.773}, "etchant_with_its_waters": {"molecules": "HF + 4 H₂O", "highest_filled_eV": -11.544, "imaginary_modes_counted_as_real_per_cm": ["13i"]}}, "mechanism": "associative: the centre takes a new group, and the bond breaks afterwards", "lowest_path_found": [{"point": "the reactants' complex", "molecules": "Si₃H₈O₂ + HF + 4 H₂O", "free_energy_at_25_C_kJ_per_mol": {"ωB97M-V": 20.6, "PBE0-D3(BJ)": 15.1, "r²SCAN-D4": 11.2, "LC-ωPBE-D3(BJ)": 21.7, "CCSD(T)": 23.8, "ωB97M-V in C-PCM": 21.7}, "energy_without_thermal_terms_by_ωB97M-V_kJ_per_mol": -43.5, "centre": "Si2", "centre's_charge": 1.04, "centre's_neighbours": [{"atoms": "Si2–Si5", "group": "SiH₃, which leaves", "length_ang": 2.353, "bond_order": 0.94, "charge": 0.34}, {"atoms": "Si2–O1", "group": "OH", "length_ang": 1.666, "bond_order": 0.75, "charge": -0.89, "hydrogen_bonds_accepted": 1, "angle_from_the_leaving_atom": 104}, {"atoms": "Si2–O3", "group": "OH", "length_ang": 1.663, "bond_order": 0.75, "charge": -0.89, "hydrogen_bonds_accepted": 1, "angle_from_the_leaving_atom": 110}, {"atoms": "Si2–Si4", "group": "SiH₃", "length_ang": 2.353, "bond_order": 0.94, "charge": 0.34, "angle_from_the_leaving_atom": 116}]}, {"point": "saddle 1", "what": "Between the two ends of its descents, Si2–F6 forms.", "unstable_mode_per_cm": "59i", "that_mode_mostly_changes": ["Si2–F6"], "free_energy_at_25_C_kJ_per_mol": {"ωB97M-V": 59.3, "PBE0-D3(BJ)": 62.2, "r²SCAN-D4": 52.4, "LC-ωPBE-D3(BJ)": 63.5, "CCSD(T)": 72.0, "ωB97M-V in C-PCM": 69.4}, "energy_without_thermal_terms_by_ωB97M-V_kJ_per_mol": -12.7, "centre": "Si2", "centre's_charge": 1.08, "centre's_neighbours": [{"atoms": "Si2–Si5", "group": "SiH₃, which leaves", "length_ang": 2.34, "bond_order": 0.94, "charge": 0.36}, {"atoms": "Si2–O1", "group": "OH", "length_ang": 1.7, "bond_order": 0.66, "charge": -0.85, "hydrogen_bonds_accepted": 1, "angle_from_the_leaving_atom": 114}, {"atoms": "Si2–O3", "group": "OH", "length_ang": 1.694, "bond_order": 0.7, "charge": -0.92, "hydrogen_bonds_accepted": 0, "angle_from_the_leaving_atom": 101}, {"atoms": "Si2–Si4", "group": "SiH₃", "length_ang": 2.343, "bond_order": 0.93, "charge": 0.34, "angle_from_the_leaving_atom": 119}, {"atoms": "Si2–F6", "group": "F", "length_ang": 2.408, "bond_order": 0.13, "charge": -0.67, "hydrogen_bonds_accepted": 2, "angle_from_the_leaving_atom": 75}]}, {"point": "intermediate 1", "what": "an adduct", "molecules": "Si₃H₈O₂F⁻ + H₃O⁺ + 3 H₂O", "free_energy_at_25_C_kJ_per_mol": {"ωB97M-V": 42.2, "PBE0-D3(BJ)": 44.0, "r²SCAN-D4": 35.8, "LC-ωPBE-D3(BJ)": 46.0, "CCSD(T)": 53.2, "ωB97M-V in C-PCM": 48.3}, "energy_without_thermal_terms_by_ωB97M-V_kJ_per_mol": -28.6, "centre": "Si2", "centre's_charge": 1.13, "centre's_neighbours": [{"atoms": "Si2–Si5", "group": "SiH₃, which leaves", "length_ang": 2.359, "bond_order": 0.91, "charge": 0.31}, {"atoms": "Si2–O1", "group": "OH", "length_ang": 1.824, "bond_order": 0.5, "charge": -0.85, "hydrogen_bonds_accepted": 1, "angle_from_the_leaving_atom": 94}, {"atoms": "Si2–O3", "group": "OH", "length_ang": 1.721, "bond_order": 0.64, "charge": -0.84, "hydrogen_bonds_accepted": 2, "angle_from_the_leaving_atom": 118}, {"atoms": "Si2–Si4", "group": "SiH₃", "length_ang": 2.356, "bond_order": 0.91, "charge": 0.31, "angle_from_the_leaving_atom": 124}, {"atoms": "Si2–F6", "group": "F", "length_ang": 1.789, "bond_order": 0.42, "charge": -0.67, "hydrogen_bonds_accepted": 0, "angle_from_the_leaving_atom": 87}]}, {"point": "saddle 2", "what": "Between the two ends of its descents, Si2–Si5 breaks, H12 moves from O3 to Si5 and H23 moves from O8 to O3.", "unstable_mode_per_cm": "80i", "that_mode_mostly_changes": ["Si2–Si5", "Si5–H12"], "free_energy_at_25_C_kJ_per_mol": {"ωB97M-V": 68.2, "PBE0-D3(BJ)": 72.6, "r²SCAN-D4": 66.5, "LC-ωPBE-D3(BJ)": 90.0, "CCSD(T)": 80.8, "ωB97M-V in C-PCM": 78.9}, "energy_without_thermal_terms_by_ωB97M-V_kJ_per_mol": 3.9, "centre": "Si2", "centre's_charge": 1.5, "centre's_neighbours": [{"atoms": "Si2–Si5", "group": "SiH₃, which leaves", "length_ang": 3.32, "bond_order": 0.18, "charge": -0.25}, {"atoms": "Si2–O1", "group": "OH", "length_ang": 1.632, "bond_order": 0.79, "charge": -0.92, "hydrogen_bonds_accepted": 0, "angle_from_the_leaving_atom": 84}, {"atoms": "Si2–O3", "group": "OH", "length_ang": 1.673, "bond_order": 0.69, "charge": -0.86, "hydrogen_bonds_accepted": 1, "angle_from_the_leaving_atom": 78}, {"atoms": "Si2–Si4", "group": "SiH₃", "length_ang": 2.327, "bond_order": 0.93, "charge": 0.33, "angle_from_the_leaving_atom": 76}, {"atoms": "Si2–F6", "group": "F", "length_ang": 1.657, "bond_order": 0.55, "charge": -0.59, "hydrogen_bonds_accepted": 1, "angle_from_the_leaving_atom": 175}], "other_changing_bonds": [{"atoms": "Si5–H12", "length_ang": 2.66, "bond_order": 0.04}]}, {"point": "the products' complex", "molecules": "Si₂H₅O₂F + SiH₄ + 4 H₂O", "free_energy_at_25_C_kJ_per_mol": {"ωB97M-V": -113.0, "PBE0-D3(BJ)": -89.7, "r²SCAN-D4": -106.0, "LC-ωPBE-D3(BJ)": -95.6, "CCSD(T)": -108.7, "ωB97M-V in C-PCM": -113.3}, "energy_without_thermal_terms_by_ωB97M-V_kJ_per_mol": -171.4, "centre": "Si2", "centre's_charge": 1.57, "centre's_neighbours": [{"atoms": "Si2–Si5", "group": "SiH₄, which leaves", "length_ang": 4.19, "bond_order": 0, "charge": 0.57}, {"atoms": "Si2–O1", "group": "OH", "length_ang": 1.636, "bond_order": 0.77, "charge": -0.92, "hydrogen_bonds_accepted": 1}, {"atoms": "Si2–O3", "group": "OH", "length_ang": 1.626, "bond_order": 0.8, "charge": -0.92, "hydrogen_bonds_accepted": 0}, {"atoms": "Si2–Si4", "group": "SiH₃", "length_ang": 2.339, "bond_order": 0.92, "charge": 0.31}, {"atoms": "Si2–F6", "group": "F", "length_ang": 1.629, "bond_order": 0.6, "charge": -0.59, "hydrogen_bonds_accepted": 0}]}], "barrier": {"at_25_C_kJ_per_mol": {"ωB97M-V": 68.2, "PBE0-D3(BJ)": 72.6, "r²SCAN-D4": 66.5, "LC-ωPBE-D3(BJ)": 90.0, "CCSD(T)": 80.8, "ωB97M-V in C-PCM": 78.9}, "range_over_the_methods_kJ_per_mol": 23.5, "that_range_as_percent_of_ωB97M-V's_barrier": 34, "by_ωB97M-V_it_runs": "from the separate reactants to saddle 2", "its_parts_by_ωB97M-V_kJ_per_mol": {"energy_in_a_vacuum": 33.1, "the_continuum": -29.1, "zero_point_energy": 8.8, "thermal_enthalpy": -1.7, "minus_T_times_entropy": 57.2}, "the_same_rise_by_the_structures'_B3LYP-D4_kJ_per_mol": 85.6}, "rates": [{"celsius": 25, "barrier_by_ωB97M-V_kJ_per_mol": 68.2, "log10_of_the_rate_per_second_with_1_mol_per_L_of_etchant": {"ωB97M-V": 0.8, "PBE0-D3(BJ)": 0.1, "r²SCAN-D4": 1.1, "LC-ωPBE-D3(BJ)": -3.0, "CCSD(T)": -1.4, "ωB97M-V in C-PCM": -1.0}, "log10_of_the_dilute_rate_constant_from_the_separate_reactants_by_ωB97M-V_L_per_mol_s": 0.8}, {"celsius": 80, "barrier_by_ωB97M-V_kJ_per_mol": 79.0, "log10_of_the_rate_per_second_with_1_mol_per_L_of_etchant": {"ωB97M-V": 1.2, "PBE0-D3(BJ)": 0.5, "r²SCAN-D4": 1.4, "LC-ωPBE-D3(BJ)": -2.1, "CCSD(T)": -0.7, "ωB97M-V in C-PCM": -0.4}}], "another_path": {"mechanism": "associative: the centre takes a new group, and the bond breaks afterwards", "points": ["the reactants' complex", "saddle 1", "intermediate 1", {"point": "saddle 3", "what": "Between the two ends of its descents, Si2–Si5 breaks.", "unstable_mode_per_cm": "61i", "that_mode_mostly_changes": ["Si2–Si5"], "free_energy_at_25_C_kJ_per_mol": {"ωB97M-V": 70.2, "PBE0-D3(BJ)": 74.2, "r²SCAN-D4": 67.4, "LC-ωPBE-D3(BJ)": 91.6, "CCSD(T)": 84.1, "ωB97M-V in C-PCM": 81.0}, "energy_without_thermal_terms_by_ωB97M-V_kJ_per_mol": -0.4, "centre": "Si2", "centre's_charge": 1.51, "centre's_neighbours": [{"atoms": "Si2–Si5", "group": "SiH₃, which leaves", "length_ang": 3.317, "bond_order": 0.18, "charge": -0.26}, {"atoms": "Si2–O1", "group": "OH", "length_ang": 1.648, "bond_order": 0.74, "charge": -0.89, "hydrogen_bonds_accepted": 1, "angle_from_the_leaving_atom": 84}, {"atoms": "Si2–O3", "group": "OH", "length_ang": 1.665, "bond_order": 0.71, "charge": -0.88, "hydrogen_bonds_accepted": 1, "angle_from_the_leaving_atom": 78}, {"atoms": "Si2–Si4", "group": "SiH₃", "length_ang": 2.327, "bond_order": 0.93, "charge": 0.32, "angle_from_the_leaving_atom": 75}, {"atoms": "Si2–F6", "group": "F", "length_ang": 1.643, "bond_order": 0.57, "charge": -0.61, "hydrogen_bonds_accepted": 0, "angle_from_the_leaving_atom": 176}]}, {"point": "intermediate 2", "what": "an intermediate with the bond broken and a new group on the centre", "molecules": "Si₂H₅O₂F + SiH₃⁻ + H₃O⁺ + 3 H₂O", "free_energy_at_25_C_kJ_per_mol": {"ωB97M-V": 56.3, "PBE0-D3(BJ)": 57.6, "r²SCAN-D4": 46.8, "LC-ωPBE-D3(BJ)": 75.6, "CCSD(T)": 68.0, "ωB97M-V in C-PCM": 66.1}, "energy_without_thermal_terms_by_ωB97M-V_kJ_per_mol": -6.3, "centre": "Si2", "centre's_charge": 1.57, "centre's_neighbours": [{"atoms": "Si2–Si5", "group": "SiH₃, which leaves", "length_ang": 3.983, "bond_order": 0, "charge": -0.21}, {"atoms": "Si2–O1", "group": "OH", "length_ang": 1.646, "bond_order": 0.74, "charge": -0.91, "hydrogen_bonds_accepted": 1, "angle_from_the_leaving_atom": 103}, {"atoms": "Si2–O3", "group": "OH", "length_ang": 1.641, "bond_order": 0.76, "charge": -0.9, "hydrogen_bonds_accepted": 1, "angle_from_the_leaving_atom": 50}, {"atoms": "Si2–Si4", "group": "SiH₃", "length_ang": 2.339, "bond_order": 0.91, "charge": 0.31, "angle_from_the_leaving_atom": 73}, {"atoms": "Si2–F6", "group": "F", "length_ang": 1.621, "bond_order": 0.62, "charge": -0.58, "hydrogen_bonds_accepted": 0, "angle_from_the_leaving_atom": 150}]}, {"point": "saddle 4", "what": "Between the two ends of its descents, H12 moves from O3 to Si5, H22 moves from O8 to O3 and H27 moves from O9 to O8.", "unstable_mode_per_cm": "645i", "that_mode_mostly_changes": ["Si5–H12", "O3–H12"], "free_energy_at_25_C_kJ_per_mol": {"ωB97M-V": 55.0, "PBE0-D3(BJ)": 53.9, "r²SCAN-D4": 39.9, "LC-ωPBE-D3(BJ)": 73.4, "CCSD(T)": 66.4, "ωB97M-V in C-PCM": 65.7}, "energy_without_thermal_terms_by_ωB97M-V_kJ_per_mol": 0.4, "note": "By ωB97M-V, with the thermal terms, it lies under a neighbouring minimum, and so is no barrier from that side.", "centre": "Si2", "centre's_charge": 1.58, "centre's_neighbours": [{"atoms": "Si2–Si5", "group": "SiH₃, which leaves", "length_ang": 4.068, "bond_order": 0, "charge": -0.11}, {"atoms": "Si2–O1", "group": "OH", "length_ang": 1.65, "bond_order": 0.72, "charge": -0.9, "hydrogen_bonds_accepted": 1, "angle_from_the_leaving_atom": 97}, {"atoms": "Si2–O3", "group": "OH", "length_ang": 1.619, "bond_order": 0.82, "charge": -0.94, "hydrogen_bonds_accepted": 1, "angle_from_the_leaving_atom": 43}, {"atoms": "Si2–Si4", "group": "SiH₃", "length_ang": 2.34, "bond_order": 0.9, "charge": 0.3, "angle_from_the_leaving_atom": 84}, {"atoms": "Si2–F6", "group": "F", "length_ang": 1.626, "bond_order": 0.61, "charge": -0.59, "hydrogen_bonds_accepted": 0, "angle_from_the_leaving_atom": 150}], "other_changing_bonds": [{"atoms": "O3–H12", "length_ang": 1.14, "bond_order": 0.48}, {"atoms": "Si5–H12", "length_ang": 1.957, "bond_order": 0.42}, {"atoms": "O8–H27", "length_ang": 1.486, "bond_order": 0.21}, {"atoms": "O9–H27", "length_ang": 1.045, "bond_order": 0.62}]}, "the products' complex"], "barrier_at_25_C_kJ_per_mol": {"ωB97M-V": 70.2, "PBE0-D3(BJ)": 74.2, "r²SCAN-D4": 67.4, "LC-ωPBE-D3(BJ)": 91.6, "CCSD(T)": 84.1, "ωB97M-V in C-PCM": 81.0}}, "net_reaction": {"about": "That bond's reaction with the neutral reagent, between separate molecules in the continuum with no explicit water, each at 1 mol/L but for water, which is pure. Against eight measured equilibria, ωB97M-V's net reactions are 28 kJ/mol (109%) too favourable for the four in which HF replaces a borate's OH, and 6 (47%) off on average for the rest. Against the NBS tables (Wagman et al., J. Phys. Chem. Ref. Data 11, Suppl. 2, 1982), ωB97M-V in SMD hydrates a lone HF 14 kJ/mol (43%) too weakly, and a water 4 kJ/mol (16%) too strongly, which by itself makes the side with HF too high.", "smiles": "F + O[Si](O)([SiH3])[SiH3] >> O[Si](O)(F)[SiH3] + [SiH4]", "free_energy_at_25_C_kJ_per_mol": {"ωB97M-V": -163.4, "PBE0-D3(BJ)": -140.1, "r²SCAN-D4": -158.7, "LC-ωPBE-D3(BJ)": -147.7, "CCSD(T)": -158.3, "ωB97M-V in C-PCM": -165.0}, "energy_without_thermal_terms_by_ωB97M-V_kJ_per_mol": -156.4}, "other_saddles_or_held_points": {"about": "These are the structures' own B3LYP-D4 energies, with no thermal terms, above the reactants' complex. None is on the paths above.", "list": [{"between": ["the reactants' complex", "an adduct"], "is_a_saddle": true, "energy_kJ_per_mol": 54.7, "changing_bonds_ang": ["O–H 1.56", "Si–F 1.98", "F–H 1.49", "O–H 1.02", "O–H 1.23", "O–H 1.02", "O–H 1.19"]}, {"between": ["intermediate 2", "an adduct"], "is_a_saddle": true, "energy_kJ_per_mol": 81.6, "changing_bonds_ang": ["O–H 1.54", "Si–Si 3.13", "O–H 1.03"]}]}, "starts_in_the_search": 8835, "series": ["Si–SiH₃, with OH or SiH₃ on the centre, in which what changes is the number of SiH₃ groups on the centre", "Si(SiH₃)–SiH₃, with H or OH on the centre, in which what changes is the number of OH groups on the centre", "Si(SiH₃)–SiH₃, with OH or F on the centre, in which what changes is the number of F groups on the centre", "M(OH)₂ with two M′H₃ groups, one of which leaves, in which what changes is the elements M and M′", "Si(SiH₃)(OH)₂–SiH₃ with each etchant"], "structures_ang": {"the separate cluster": ["O -1.272 -1.494 0.429", "Si -0.250 -0.180 0.429", "O -0.117 0.490 1.946", "Si -1.259 1.321 -1.077", "Si 1.951 -0.820 -0.104", "H -1.014 -2.288 0.924", "H -0.899 0.903 2.347", "H -2.605 1.724 -0.587", "H -0.422 2.542 -1.217", "H -1.409 0.693 -2.417", "H 2.867 0.349 -0.034", "H 1.998 -1.378 -1.482", "H 2.433 -1.861 0.844"], "the reactants' complex": ["O -0.861 -1.072 -0.529", "Si -0.711 -0.446 1.009", "O 0.291 0.880 1.025", "Si 0.320 -1.995 2.449", "Si -2.896 0.202 1.592", "F 1.219 -2.356 -1.609", "O -0.401 0.891 -2.488", "O -0.461 2.876 -0.580", "O 2.087 -0.255 -2.271", "O 2.871 0.762 0.075", "H -0.131 -1.636 -0.885", "H -0.004 1.681 0.504", "H 0.380 -1.452 3.832", "H 1.708 -2.279 1.991", "H -0.441 -3.272 2.475", "H -2.910 0.834 2.938", "H -3.807 -0.974 1.616", "H -3.421 1.185 0.605", "H 1.650 -1.416 -1.931", "H -0.913 0.865 -3.311", "H -0.769 0.181 -1.914", "H -1.366 3.183 -0.416", "H -0.523 2.300 -1.378", "H 2.445 0.148 -1.428", "H 1.263 0.256 -2.474", "H 3.395 0.124 0.583", "H 1.988 0.782 0.517"], "saddle 1": ["O 0.160 0.730 -1.505", "Si 1.560 0.903 -0.556", "O 2.634 1.634 -1.642", "Si 1.241 2.425 1.197", "Si 2.657 -1.119 -0.127", "F 0.186 -0.243 1.058", "O -2.341 0.333 -1.007", "O -2.195 0.561 1.519", "O -0.819 -2.632 0.791", "O -2.606 -2.197 -1.160", "H 0.296 0.929 -2.446", "H 2.476 2.562 -1.874", "H 1.896 3.734 0.899", "H 1.854 1.915 2.453", "H -0.195 2.709 1.453", "H 3.007 -1.248 1.312", "H 1.819 -2.282 -0.516", "H 3.932 -1.224 -0.895", "H -1.227 0.296 1.457", "H -2.407 0.490 0.014", "H -1.360 0.505 -1.221", "H -2.199 1.477 1.835", "H -2.483 -0.684 -1.138", "H -0.404 -1.732 0.911", "H -1.268 -2.818 1.630", "H -1.944 -2.449 -0.455", "H -2.269 -2.576 -1.986"], "intermediate 1": ["O -0.380 0.862 0.777", "Si -0.882 -0.886 0.914", "O 0.335 -1.334 -0.217", "Si -3.027 -0.392 0.074", "Si -0.364 -1.039 3.210", "F -1.398 -2.597 1.005", "O -0.238 -0.310 -2.733", "O -0.138 1.948 -1.444", "O 2.803 -0.113 -0.285", "O 2.397 2.383 -1.253", "H 0.461 1.078 1.211", "H 0.409 -2.297 -0.312", "H -4.057 -0.607 1.131", "H -3.208 1.001 -0.425", "H -3.382 -1.309 -1.049", "H 0.417 -2.273 3.512", "H -1.613 -1.117 4.021", "H 0.420 0.116 3.741", "H 2.872 2.469 -2.094", "H 0.028 -0.797 -1.916", "H 0.483 -0.450 -3.366", "H -0.202 1.155 -2.073", "H -0.290 1.508 -0.474", "H 1.921 -0.554 -0.231", "H 3.151 -0.132 0.619", "H 0.852 2.206 -1.442", "H 2.631 1.482 -0.902"], "saddle 2": ["O -1.329 0.760 -0.259", "Si -1.095 -0.386 0.879", "O 0.506 -0.819 1.097", "Si -2.693 -2.064 1.096", "Si -0.551 -2.373 -1.724", "F -1.261 0.526 2.253", "O 2.372 2.098 -1.059", "O 2.209 1.169 1.289", "O 0.616 2.646 2.664", "O 0.329 0.884 -2.409", "H -0.771 0.791 -1.076", "H 0.748 -1.488 0.423", "H -3.642 -1.771 2.213", "H -3.489 -2.197 -0.147", "H -2.019 -3.349 1.406", "H -0.327 -3.847 -2.031", "H -1.773 -2.153 -2.603", "H 0.482 -1.820 -2.718", "H 0.500 -0.040 -2.683", "H 1.678 1.659 -1.612", "H 3.219 1.889 -1.483", "H 1.652 1.819 1.853", "H 1.634 0.343 1.213", "H -0.153 2.045 2.704", "H 0.881 2.785 3.588", "H -0.018 1.329 -3.200", "H 2.297 1.560 0.327"], "the products' complex": ["O -0.913 1.724 -0.010", "Si -0.601 1.069 1.456", "O -0.532 -0.555 1.420", "Si 1.283 1.936 2.539", "Si 2.473 -1.648 0.603", "F -1.912 1.508 2.318", "O -3.134 0.544 -1.285", "O 0.724 1.271 -2.010", "O 0.202 -1.340 -2.566", "O -1.763 -1.711 -0.667", "H -2.451 1.097 -0.844", "H -0.991 -1.054 0.690", "H 1.044 3.362 2.882", "H 2.462 1.848 1.642", "H 1.560 1.178 3.785", "H 2.209 -0.421 -0.181", "H 3.812 -2.175 0.231", "H 2.472 -1.331 2.051", "H -0.259 1.571 -0.764", "H -3.957 0.732 -0.809", "H -0.197 -1.460 -3.441", "H 0.573 0.319 -2.249", "H 1.644 1.309 -1.706", "H -0.514 -1.564 -1.925", "H 1.453 -2.680 0.306", "H -2.271 -2.529 -0.556", "H -2.415 -1.003 -0.910"], "saddle 3": ["O -1.163 0.551 -0.180", "Si -1.006 -0.485 1.092", "O 0.564 -0.748 1.578", "Si -2.479 -2.284 1.185", "Si 0.071 -2.592 -1.232", "F -1.471 0.517 2.308", "O 0.748 0.592 -2.165", "O 2.501 1.190 1.478", "O 1.696 2.458 -0.569", "O -0.651 3.245 0.086", "H -0.563 0.472 -0.959", "H 0.956 -1.456 1.029", "H -3.063 -2.559 -0.150", "H -1.765 -3.486 1.681", "H -3.613 -2.019 2.124", "H 1.285 -2.095 -2.033", "H 0.373 -4.080 -1.344", "H -0.938 -2.493 -2.366", "H -0.727 3.570 0.998", "H 0.511 0.846 -3.071", "H 1.158 -0.294 -2.235", "H 2.491 1.738 2.279", "H 1.803 0.502 1.615", "H 0.796 2.871 -0.283", "H 1.447 1.744 -1.236", "H -1.021 2.330 0.100", "H 2.059 1.965 0.271"], "intermediate 2": ["O -1.500 1.167 0.319", "Si -1.353 -0.136 1.315", "O 0.225 -0.533 1.533", "Si -2.672 -1.951 0.654", "Si 1.014 -2.561 -0.779", "F -1.867 0.445 2.738", "O -0.196 0.640 -2.009", "O 1.939 1.443 1.201", "O 2.375 1.303 -1.290", "O 0.156 3.296 1.176", "H -1.101 1.052 -0.584", "H 0.561 -1.271 0.845", "H -2.419 -2.234 -0.781", "H -2.343 -3.151 1.463", "H -4.109 -1.615 0.836", "H 0.427 -2.035 -2.093", "H 2.440 -2.759 -1.267", "H 0.525 -3.993 -0.915", "H -0.113 3.654 2.037", "H -0.555 0.956 -2.853", "H -0.117 -0.331 -2.106", "H 1.313 2.254 1.265", "H 1.344 0.648 1.399", "H 2.947 0.562 -1.545", "H 2.180 1.363 0.190", "H -0.578 2.706 0.895", "H 1.478 1.079 -1.645"], "saddle 4": ["O -1.404 0.919 0.026", "Si -1.326 -0.282 1.153", "O 0.167 -0.880 1.343", "Si -2.927 -1.934 0.727", "Si 1.166 -2.747 -0.911", "F -1.717 0.499 2.525", "O 0.395 0.632 -2.030", "O 2.375 0.651 1.469", "O 1.765 2.209 -0.426", "O -0.284 3.392 0.564", "H -0.855 0.804 -0.789", "H 0.534 -1.620 0.558", "H -4.297 -1.356 0.707", "H -2.642 -2.533 -0.603", "H -2.872 -3.007 1.754", "H 2.572 -3.310 -0.937", "H 0.385 -3.964 -1.363", "H 1.199 -1.996 -2.242", "H -0.668 4.108 0.034", "H 0.219 0.929 -2.937", "H 0.703 -0.295 -2.105", "H 1.561 0.080 1.525", "H 2.436 1.110 2.322", "H 0.995 2.779 -0.054", "H 1.334 1.604 -1.107", "H -0.877 2.616 0.435", "H 2.063 1.592 0.363"]}, "run_times": ["search by a learned potential (OrbMol-v2) plus a model of solvation (27 atoms): 833 s on 32 vCPUs (Intel Xeon).", "convergence of saddles, with the descents to their ends, by B3LYP-D4 in C-PCM water, in PySCF, 6 runs (27 atoms): 461 to 891 s each on 8 vCPUs (AMD EPYC).", "relaxation of the lowest candidates by B3LYP-D4 in C-PCM water, in PySCF, 4 runs (27 atoms): 310 to 465 s each on 8 vCPUs (AMD EPYC, Intel Xeon).", "vibrations by B3LYP-D4 in C-PCM water, in PySCF, 8 runs (27 atoms): 717 to 1,570 s each on 16 vCPUs (AMD EPYC, Intel Xeon).", "def2-TZVPD single points in PySCF, in four functionals in SMD water, and in ωB97M-V also in C-PCM and a vacuum, 14 runs (2 to 27 atoms): 11 to 1,112 s each on 4 vCPUs (AMD EPYC, Intel Xeon).", "search by a learned potential (OrbMol-v2) plus a model of solvation, 2 runs (13 to 14 atoms): 25 to 386 s each on 16 vCPUs (AMD EPYC).", "relaxation of the lowest candidates by B3LYP-D4 in C-PCM water, in PySCF, 5 runs (2 to 14 atoms): 12 to 144 s each on 4 vCPUs (AMD EPYC).", "vibrations by B3LYP-D4 in C-PCM water, in PySCF, 5 runs (2 to 14 atoms): 7 to 368 s each on 4 vCPUs (AMD EPYC).", "search by a learned potential (OrbMol-v2) plus a model of solvation, 3 runs (2 to 10 atoms): 11 to 263 s each on 4 vCPUs (AMD EPYC)."]}